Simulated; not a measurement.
{"formula": "KMnBr2F", "space_group": "P4/mmm", "property": "band gap", "method": {"name": "HSE06, without phonons or spin–orbit coupling", "program": "dft"}, "notes": ["Whether the gap is direct is judged in the zone of the magnetic cell, which is twice as large as the crystal's primitive cell and folds its bands.", "Excitations within a partly filled d shell can absorb light far below this gap.", "The remaining notes are on the crystal's structure and ground state.", "r²SCAN+U+rVV10 can choose the wrong magnetic order, or give one to a crystal that really has none."], "values": {"band_gap_eV": 5.05, "gap_type": "indirect", "least_direct_gap_eV": 5.15, "sizes_of_the_largest_moments_within_atomic_spheres_μB": {"Mn": 4.09}}, "structure": {"cell": {"a": 5.455, "c": 4.046}, "sites": [["K", "1a", 0, 0, 0], ["Mn", "1d", 0.5, 0.5, 0.5], ["Br", "2e", 0, 0.5, 0.5], ["F", "1c", 0.5, 0.5, 0]], "relaxed_in": "r²SCAN+U+rVV10 (U = 1.7 eV on Mn)", "starting_structure": "a calculated one from the Alexandria database"}, "ground_state": {"method": "r²SCAN+U+rVV10", "program": "dft", "energy_above_hull_meV_per_atom": 27, "band_gap_eV": 4.25, "magnetic_order": "antiferromagnetic"}, "notes_on_the_results": {"on_the_method": {"known_error": "We have no test on such salts of divalent manganese, and in our tests on ten ionic halides without moments, to which it gave 4 to 6 eV, HSE06 was 1.1 to 2.6 eV narrower than the measured band gap."}}, "run_times": {"this_property": ["HSE06 single point with band energies (10 atoms, 3×3×3 k-mesh, bands at 5 k-points, spin-polarised): 33 s on 16 vCPUs (Intel Xeon)."]}}